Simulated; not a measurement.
{"formula": "PbMnIn4S8", "space_group": "R3m", "property": "Bader charges", "method": {"name": "r²SCAN, with Bader's analysis of the density", "program": "our DFT code", "known_error": "In our tests on over 100 crystals, our DFT code's and VASP's mean charges of an element differed by 0.01 e in the median, and by about 0.3 e at most, in perchlorates, where our DFT code's match a calculation with all the electrons."}, "notes": ["Sites are numbered by element in the order of the structure's list, and are given only where an element's atoms differ by 0.05 e or more.", "A Bader charge is not an oxidation state: in a salt it's usually smaller, and in an alloy it also counts how the atoms share the space.", "Our own script averages the atoms' charges, and gives any maximum of the density on a bond between two like atoms of a non-metal or metalloid to those atoms.", "Electrons between the atoms, as in an electride, count as an atom's unless the density has a maximum there.", "The values leave out spin–orbit coupling.", "The remaining notes are on the crystal's structure and ground state.", "Without a U, r²SCAN can turn an insulating sulfide or selenide with moments into a metal, as r²SCAN did GaV₄S₈ in our tests, though most such metals had no gap in HSE06 either.", "r²SCAN can give a metal moments that are too large, or that the real one lacks, and can choose the wrong order."], "structure": {"cell": {"a": 7.95, "c": 18.405}, "sites": [["Pb", "3a", 0, 0, 0], ["Mn", "3a", 0, 0, 0.3968], ["In", "3a", 0, 0, 0.7757], ["In", "9b", 0.1612, 0.8388, 0.2288], ["S", "3a", 0, 0, 0.1491], ["S", "3a", 0, 0, 0.6379], ["S", "9b", 0.155, 0.845, 0.4838], ["S", "9b", 0.1942, 0.8058, 0.9781]], "relaxed_in": "r²SCAN", "starting_structure": "a calculated one from the Alexandria database"}, "values": {"mean_charges_e": {"Pb": 1.04, "Mn": 1.29, "In": 1.42, "S": -1.0}, "charges_of_unlike_sites_e": {"In1": 1.3, "In2": 1.45}, "mean_basin_volumes_Å3": {"Pb": 27.6, "Mn": 11.6, "In": 17.1, "S": 28.5}}, "ground_state": {"method": "r²SCAN", "program": "our DFT code", "energy_above_hull_meV_per_atom": 85, "magnetic_order": "antiferromagnetic"}, "run_times": {"this_property": ["Our DFT code, r²SCAN single point with Bader charges (28 atoms, 200 k-points, spin-polarised): 1.7 min on 16 vCPUs (Intel Xeon)."]}}